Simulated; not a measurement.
{"what": "The least recoil energy that knocks HfF off a surface, as in sputtering and in the ion step of plasma atomic layer etching", "surface": "a rearranged form of amorphous HfO₂ with F, then modified (O replaced by 2 F: 2 in the cell, or 1.7 per nm²)", "kick": "It's given to the group HfF, led by its Hf, with ligands that it shared with its neighbours, along the outward normal. All its atoms get the same velocity, whereas a real collision usually hits one. Of a recoil of the Hf alone, only 90% would be the motion of the group as a whole, so its threshold could be quite different.", "series": "Other records change the material, its ending, the modifier, its coverage, the kicked atoms or the angle.", "method": "Born–Oppenheimer molecular dynamics in plane-wave PAW DFT, with r²SCAN in VASP, a cutoff of 400 eV and no dipole correction. It has Γ alone, Gaussian smearing of 0.08 eV, whose free energy it follows, and the PAW files F, H, Hf_pv and O.", "search": "The kicked atoms are given one common velocity, and the rest start still, at 0 K. Velocity Verlet moves them on VASP's forces, with no thermostat and a time step that keeps each move under about 0.1 Å. As bonds stretch, the electrons are solved again from spin-polarised starts, and a lower state is taken. A trial near the threshold then goes back to about where that state became the lower. The energy that it still gains is added to the outward motion of the kicked atoms and their ligands. A trial ends once the leading atom has turned back, or has come clear, with whatever it carries, by 2.5 Å more than the covalent radii's sum and at least 4 Å, or by 0.8 Å less once it's over the whole slab and pulled by under 0.2 eV/Å. One that does neither in 1.6 ps or 700 steps, or that nears the slab's next image, counts as not leaving. One that is clear counts as leaving if it has energy to spare. That is its kinetic energy along the normal, less the binding that remains and the numerical drift of the total energy, of which a hot molecule, or one with atoms that weren't kicked, is charged only its rise's share. The binding comes from the slab and the fragment calculated apart, each neutral and as it stands. Kicks are tried until one that takes it off and one that doesn't lie within 6%. That assumes that a stronger kick never does less, which can fail where the atom runs into others or can take them with it. Where that seemed likely, a weaker kick was tried too.", "limits": "This is one site and one direction, and counts only the first flight. What leaves is taken to be neutral, and the electrons stay in their lowest state that was found. Their total spin is free to change, which a real flight may be too quick for, and would then cost more. There are no vibrations, which would spread the threshold, and no spin–orbit coupling, which would lower it for a heavy open-shell atom. It isn't the ion energy at which sputtering begins, since an ion passes on only part of its energy, and that has to be turned outwards.", "check_against_measurements": "Three thresholds in r²SCAN were checked against electron-beam damage. A threshold's largest part is the energy to free an atom, which was checked by 24 elements' cohesive energies, without zero-point or spin–orbit terms. In r²SCAN those are a mean of 0.36 eV (6%) off, and the differences between elements 0.51 eV (25%), of which 94% have the right sign. The three thresholds meet the marks that were set beforehand, and those differences miss theirs, of 20%. Neither check has a surface of this sort, so it's unchecked.", "slab": "Hf₂₈F₁₂H₆O₅₃, over 119 Å². The slab was cut from a glass that the learned potential PET-MAD-S 1.6 quenched from the melt, and that r²SCAN+rVV10 relaxed to zero stress. Its lower part is held, and carries three split water molecules. That potential placed the water, and annealed the slab, and r²SCAN+rVV10 then chose among several forms. The top's F atoms took the places of the hydroxyls from four split water molecules. This is one patch of 1.2 nm² of one glass, whose sites differ from each other and from other patches'. All that, and any count in its name, describes the surface as it was first made. A further search with nothing added, on learned potentials and then in DFT, found a rearranged form, which is the start here. Its energy against the first, in eV a cell, is -0.29 in r²SCAN+rVV10, -0.28 in RPBE and -0.23 in rev-vdW-DF2. Back bonds broken: 5 Hf–F and 4 Hf–O. New ones: 3 Hf–O and 4 Hf–F. A real surface needn't have this form. The modified layer is the lowest, in r²SCAN+rVV10 in our DFT code, of those that learned potentials proposed after 6,585 trial structures. A plasma leaves a layer that is less ordered, and often thicker. Its lattice is r²SCAN+rVV10's, from our DFT code. Its free atoms were relaxed in r²SCAN in VASP, to a largest force of 0.04 eV/Å.", "threshold_in_r²SCAN": {"eV": 27.8, "between_eV": [27.08, 28.57], "found": "as the middle of those two kicks, to within 2.7%", "the_Hf_leaves_just_above_it_as": "Hf₂F₄O₂"}, "the_kicked_atoms": {"about": "In r²SCAN, before the kick. Bonds are judged by distance, up to 1.25 times the covalent radii's sum, but none is counted between a compound's cations, and only one for an H on a non-metal. Bader's charges scatter by about 0.1 e between like atoms.", "kicked_mass_Da": 197.5, "depth_of_the_Hf_under_the_highest_atom_Å": 3.56, "bonds_to_the_rest_Å": {"Hf–O": [2.04, 2.08, 2.1, 2.1, 2.13], "Hf–F": [2.43], "F–Hf": [2.08]}, "bonds_within_the_group_Å": {"Hf–F": [2.12]}, "in_the_way": "Going straight, a kicked Hf would pass 2.92 Å from Hf 63. They're 3.43 Å apart at rest, and their covalent radii sum to 3.50. That atom is carried off too.", "Bader_charges_e": {"the_kicked_Hf": 2.64, "the_whole_group": 1.91, "mean_of_the_atoms_that_hold_it": {"F": -0.79, "Hf": 2.79, "O": -1.3}}, "the_slab's_gap_on_these_k_points_eV": 4.38}, "frozen_removal_energy": {"about": "The energy to take the kicked atoms far away with every atom frozen, theirs and the slab's, as single points on the r²SCAN structure. The slab and the free atoms are each neutral, and each the lowest that a few starting spins led to. The other methods start from r²SCAN's electronic states, and only rVV10 has long-range dispersion. Nothing relaxes, so it's more than a desorption energy.", "eV": {"r²SCAN": 21.31, "r²SCAN+rVV10": 21.72, "PBEsol": 20.93, "RPBE": 18.34, "HSE06": 21.3}, "the_methods": "agree that it costs energy", "spread_eV": 3.38, "spread_%_of_r²SCAN's": 15.9, "moments_in_r²SCAN_μB": {"free HfF": 1, "the slab that is left": 3.0}}, "trials_in_r²SCAN": [{"kick_eV": 27.08, "outcome": "the Hf turned back", "after_fs": 1008, "steps_calculated": 401, "highest_rise_of_the_group's_centre_Å": 8.68, "drift_of_the_total_energy_%_of_the_kick": 6.8}, {"kick_eV": 28.57, "outcome": "Hf₂F₄O₂ leaves", "after_fs": 641, "steps_calculated": 278, "highest_rise_of_the_group's_centre_Å": 9.41, "binding_that_remains_eV": 0.1, "spare_eV": 0.41, "drift_of_the_total_energy_%_of_the_kick": 5.2}, {"kick_eV": 30.14, "outcome": "Hf₂F₄O₂ leaves", "after_fs": 534, "steps_calculated": 250, "highest_rise_of_the_group's_centre_Å": 8.91, "binding_that_remains_eV": 0.33, "spare_eV": 0.44, "drift_of_the_total_energy_%_of_the_kick": 3.9}], "the_slowest_flight_that_left": {"about": "In r²SCAN, after the kick of 28.57 eV. The rise, the kinetic energy and the pull are along the normal, for the centre of mass of the kicked atoms with any ligands that hung on them, less any that have broken away. Their moment is that within the PAW spheres, which hold only part of it.", "columns": ["fs", "rise_Å", "kinetic_energy_eV", "the_cell's_potential_energy_eV", "pull_back_eV_per_Å", "moment_μB"], "rows": [[9.9, 0.52, 26.28, 2.21, 7.42, 0.0], [20.82, 1.04, 21.74, 5.64, 9.18, 0.0], [32.73, 1.56, 17.17, 7.96, 8.23, 0.0], [45.22, 2.05, 13.8, 9.64, 5.18, 0.0], [58.98, 2.53, 12.38, 11.27, 2.03, 0.0], [73.81, 3.03, 10.51, 12.02, 4.72, 0.0], [90.35, 3.53, 8.5, 13.93, 3.46, 0.0], [108.93, 4.04, 6.42, 14.96, 4.17, 0.0], [129.63, 4.52, 5.2, 16.36, 1.4, 0.0], [151.54, 5.0, 4.69, 18.31, 0.58, 0.0], [177.15, 5.54, 4.17, 17.67, 1.66, 0.0], [201.9, 6.0, 2.96, 17.07, 3.45, 0.0], [237.59, 6.5, 1.32, 18.8, 2.46, 0.0], [291.43, 7.01, 0.89, 17.87, -2.75, 0.0], [350.16, 7.52, 0.48, 18.49, 1.69, 0.0], [412.01, 8.0, 0.63, 20.33, 1.01, 0.0], [476.57, 8.52, 0.8, 19.8, -0.13, 0.0], [543.37, 9.01, 0.53, 19.63, -0.2, 0.0]], "hardest_pull_eV_per_Å": 9.18, "at_a_rise_of_Å": 1.04, "as_Hf₂F₄O₂_comes_clear": {"angle_from_the_normal_deg": 34, "kinetic_energy_of_its_sideways_motion_eV": 0.47, "kinetic_energy_of_its_rotation_and_vibration_eV": 4.41, "kinetic_energy_of_the_slab_eV": 4.41, "largest_move_of_an_atom_of_the_slab_Å": 2.52}}, "tests_of_the_method": {"The frozen removal energy in r²SCAN on a shifted 2×2 mesh": {"eV": 21.32, "difference_eV": 0.01, "difference_%": 0.1}}, "structure": {"about": "In Å, with atoms counted from 0.", "cell": [[11.045, 0.0, 0.0], [-0.301, 10.819, 0.0], [0.0, 0.0, 26.6]], "symbols": ["O", "O", "O", "Hf", "Hf", "O", "O", "O", "Hf", "O", "Hf", "Hf", "O", "O", "O", "O", "O", "Hf", "O", "Hf", "Hf", "O", "O", "O", "O", "O", "O", "Hf", "O", "O", "Hf", "O", "Hf", "Hf", "O", "Hf", "O", "O", "O", "Hf", "O", "H", "H", "O", "H", "H", "O", "H", "H", "O", "Hf", "O", "O", "O", "O", "O", "Hf", "Hf", "O", "O", "Hf", "O", "O", "Hf", "O", "O", "O", "O", "Hf", "O", "Hf", "O", "Hf", "O", "O", "O", "O", "Hf", "F", "Hf", "F", "Hf", "Hf", "O", "F", "Hf", "O", "Hf", "F", "F", "F", "F", "O", "O", "F", "F", "F", "F", "F"], "positions": [[4.261, 1.958, 4.916], [9.528, 8.735, 4.066], [10.165, 4.413, 4.75], [1.026, 4.792, 4.981], [-0.088, 9.996, 4.558], [4.146, 7.474, 2.655], [6.901, 8.256, 4.61], [1.971, 3.436, 3.627], [3.057, 7.979, 4.209], [5.046, 4.194, 6.951], [2.333, 1.742, 4.914], [5.618, 2.347, 6.356], [9.872, 0.572, 5.287], [7.57, 2.533, 5.751], [1.544, 9.102, 3.87], [0.983, 5.385, 6.872], [2.018, 6.307, 4.3], [8.725, 8.243, 5.782], [9.403, 6.454, 6.39], [8.717, 4.309, 6.109], [5.617, 9.168, 6.042], [10.53, 9.066, 6.431], [4.279, 2.08, 8.061], [5.564, 0.263, 6.567], [1.72, 0.124, 5.932], [3.958, 7.954, 6.117], [6.887, 7.56, 6.973], [8.797, 1.012, 6.78], [7.66, 9.826, 6.836], [9.74, 2.813, 7.216], [-0.152, 6.857, 7.828], [7.726, 4.499, 7.956], [0.732, 10.249, 7.7], [0.517, 3.438, 7.92], [1.548, 3.061, 6.13], [6.206, 5.764, 7.69], [1.466, 8.172, 7.661], [6.846, 1.814, 8.203], [5.192, 9.052, 8.168], [3.387, 7.977, 8.179], [6.962, 5.309, 5.578], [6.879, 6.044, 4.958], [6.892, 8.544, 3.691], [1.034, 0.885, 3.479], [0.503, 1.544, 3.021], [2.618, 3.776, 3.006], [4.565, 9.685, 4.312], [4.377, 10.627, 4.22], [3.936, 6.808, 2.0], [4.176, 6.123, 8.343], [4.106, 3.965, 8.821], [9.343, 8.133, 8.701], [10.035, 0.155, 8.229], [10.325, 5.046, 8.606], [5.852, 4.412, 9.641], [2.814, 10.214, 8.586], [5.184, 0.31, 8.605], [7.311, 8.696, 8.764], [1.011, 1.485, 8.351], [3.909, 3.021, 10.967], [7.482, 3.121, 9.562], [-0.047, 3.128, 10.197], [0.337, 6.964, 9.933], [4.292, 4.933, 12.887], [6.747, 6.873, 9.451], [0.483, 9.871, 9.845], [4.49, 0.269, 10.529], [6.645, 10.51, 9.468], [10.784, 1.034, 9.985], [8.359, 4.419, 10.89], [10.219, 5.163, 10.57], [8.86, 1.678, 10.146], [2.353, 10.285, 10.704], [2.126, 3.958, 9.161], [6.575, 1.963, 11.003], [7.877, 8.937, 10.772], [2.847, 8.092, 10.166], [9.876, 8.568, 10.659], [6.22, 4.497, 12.387], [7.162, 6.077, 11.291], [4.811, 2.92, 13.546], [7.89, 0.177, 11.122], [4.929, 1.605, 11.994], [1.617, 1.285, 11.046], [6.508, 0.168, 12.671], [1.841, 3.349, 11.082], [9.101, 6.733, 11.141], [1.773, 7.031, 11.459], [2.832, 6.469, 13.14], [3.473, 0.423, 12.731], [5.117, 6.519, 11.841], [4.686, 5.405, 14.643], [0.803, 5.1, 11.707], [9.902, -0.262, 11.386], [3.143, 5.4, 10.999], [2.557, 3.797, 13.026], [2.145, 8.993, 12.273], [11.102, 7.934, 12.249], [7.334, 6.885, 13.016]], "held_atoms": [0, 1, 2, 3, 4, 5, 6, 7, 8, 9, 10, 11, 12, 13, 14, 15, 16, 17, 18, 19, 20, 21, 22, 23, 24, 25, 26, 27, 28, 29, 30, 31, 32, 33, 34, 35, 36, 37, 38, 39, 40, 41, 42, 43, 44, 45, 46, 47, 48], "kicked_atoms": [85, 95], "direction_of_the_kick": [0, 0, 1], "moves_of_over_0.2_Å_by_the_end_of_the_trial_at_28.57_eV": {"Hf 50": [-0.24, 0.1, -0.14], "O 51": [-0.1, -0.25, -0.01], "O 53": [0.21, 0.27, 0.07], "O 54": [-0.17, -0.26, 0.0], "O 59": [0.28, 1.87, 7.9], "O 61": [-0.21, 0.02, -0.23], "O 62": [0.71, -1.24, 1.63], "Hf 63": [-0.79, -1.06, 4.64], "O 65": [-0.24, -0.24, -0.07], "O 67": [-0.23, -0.15, 0.21], "Hf 68": [0.02, 0.22, 0.06], "O 69": [0.04, 0.15, 0.22], "Hf 70": [0.22, -0.13, 0.19], "O 71": [-0.2, -0.01, 0.12], "O 73": [-0.11, 0.16, -0.32], "O 75": [-0.07, -0.2, 0.05], "F 78": [-1.4, -1.05, 3.89], "Hf 79": [0.31, 0.22, 0.19], "F 80": [1.73, 0.18, 0.03], "Hf 81": [-0.03, -0.23, 0.09], "Hf 82": [0.61, 0.28, 0.49], "O 83": [-0.15, -0.2, -0.04], "F 84": [0.36, 0.06, 0.34], "Hf 85": [3.09, 1.59, 9.53], "O 86": [0.39, -0.02, -0.03], "Hf 87": [0.43, 0.29, 0.38], "F 88": [0.4, -4.22, 5.26], "F 89": [0.34, 2.19, 0.26], "F 90": [0.44, -0.46, 0.11], "F 91": [-2.58, -0.57, 2.07], "O 92": [2.8, 0.5, 9.83], "O 93": [-0.12, -0.09, 0.19], "F 94": [0.3, 1.09, 2.25], "F 95": [4.41, 0.58, 8.32], "F 96": [0.28, 0.29, 0.07], "F 97": [0.27, 0.09, -0.02], "F 98": [0.65, 0.29, 0.18]}}, "run_times": ["r²SCAN relaxation in VASP (99 atoms): 799 s on 16 vCPUs (AMD EPYC).", "single point in VASP (r²SCAN), 6 runs (91 to 99 atoms): 208 to 1,589 s each on 16 vCPUs (AMD EPYC, Intel Xeon).", "single points of a free atom or molecule in VASP, in several spin states (r²SCAN), 3 runs (2 to 8 atoms): 124 to 320 s each on 16 vCPUs (AMD EPYC, Intel Xeon).", "a leg of a r²SCAN trajectory in VASP, 28 runs (99 atoms): 1,271 to 7,119 s each on 16 vCPUs (AMD EPYC, Intel Xeon).", "single points in VASP (r²SCAN, r²SCAN+rVV10, PBEsol, RPBE), 2 runs (97 to 99 atoms): 363 to 2,034 s each on 16 vCPUs (AMD EPYC).", "single points of a free atom or molecule in VASP, in several spin states (r²SCAN, r²SCAN+rVV10, PBEsol, RPBE) (2 atoms): 139 s on 16 vCPUs (AMD EPYC).", "r²SCAN single point in VASP, with Bader's charges by critic2 (99 atoms): 219 s on 16 vCPUs (Intel Xeon).", "single points in VASP (r²SCAN, HSE06), 2 runs (97 to 99 atoms): 912 to 5,304 s each on 16 vCPUs (AMD EPYC).", "single points of a free atom or molecule in VASP, in several spin states (r²SCAN, HSE06) (2 atoms): 201 s on 16 vCPUs (AMD EPYC)."]}